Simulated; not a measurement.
{"formula": "MgBe2N2", "space_group": "P-3m1", "property": "surface energy and band edges", "of": {"face": "(1 0 -1 1)", "termination": "Be, with N at 0.54 Å beneath it as cut"}, "method": {"name": "r²SCAN on a slab, with HSE06 for the band edges that are marked so", "program": "dft", "known_error": "In our tests on ten faces, ionisation energies were on average 0.4 eV off in HSE06 and 0.8 in r²SCAN, and up to 1.1 and 1.7 too low (MgO), and seven faces' affinities 0.3 and 0.4 eV off on average, and up to 0.9 and 1.2; the surface energy is untested."}, "notes": ["The band edges are the crystal's own, and leave out the face's states in the gap.", "The cut breaks 12.0 Be–N (1.76 Å) and 12.0 Mg–N (2.20 Å) bonds per nm², for the two new faces together.", "The slab is bare and stoichiometric. A learned potential (PET-OMat) chose its cut and starting positions, from which r²SCAN relaxed it, with its middle held. A reconstruction may have been missed.", "The remaining notes are on the crystal's structure and ground state.", "The gap in r²SCAN is typically 20 to 30% too narrow, by our tests."], "caution": "Some of these results are doubtful; see the notes after them.", "values": {"surface_energy_J_per_m2": 1.22, "ionisation_energy_eV": 4.05, "electron_affinity_eV": -0.74, "ionisation_energy_hse06_eV": 4.49, "electron_affinity_hse06_eV": -0.91, "gap_at_face_eV": 3.12, "empty_surface_states_below_conduction_bottom_eV": 1.66, "tensile_surface_stress_averaged_over_directions_N_per_m": 3.0, "outer_atoms_move_out_from_slab_middle_A": {"Be": -0.22}}, "structure": {"cell": {"a": 2.939, "c": 5.06}, "sites": [["Mg", "1a", 0, 0, 0], ["Be", "2d", "1/3", "2/3", 0.3721], ["N", "2d", "1/3", "2/3", 0.7226]], "relaxed_in": "r²SCAN", "starting_structure": "a measured one from the Crystallography Open Database", "slab": {"atoms": 45, "thickness_A": 20.5, "surface_cell": {"a": 2.94, "b": 5.85, "gamma": 75.5}}}, "ground_state": {"method": "r²SCAN", "program": "dft", "energy_above_hull_meV_per_atom": 0, "magnetic_order": "none"}, "notes_on_the_results": {"notes": ["The lowest of the face's empty states lies only 0.93 eV under the vacuum level, and so may reach well outside the face."]}, "run_times": {"this_property": ["The learned potential PET-OMat, first guess at the structure, which DFT may not use (5 atoms): 13 s on 4 vCPUs (Intel Xeon).", "The learned potential PET-OMat, screening and relaxations of candidate slabs, 3 runs (at most 128 atoms): from 25 s (1 face) to 2.1 min (12 faces) on 16 vCPUs, summing to 3.1 min.", "r²SCAN relaxation in a fixed cell, 3 runs (cell with vacuum): from 6 s (15 atoms, 36 k-points, 4 steps) to 35 s (30 atoms, 18 k-points, 4 steps) on 4 vCPUs, summing to 53 s.", "r²SCAN relaxation in a fixed cell, 5 runs (cell with vacuum): from 9 s (30 atoms, 18 k-points, 4 steps) to 19 s (90 atoms, 9 k-points, 5 steps) on 16 vCPUs (AMD EPYC), summing to 65 s.", "r²SCAN single point, 12 runs: from 3 s (5 atoms, 245 k-points) to 25 s (60 atoms, 6 k-points, cell with vacuum) on 4 vCPUs, summing to 2.0 min.", "r²SCAN single point, 4 runs (cell with vacuum): from 7 s (45 atoms, 21 k-points) to 15 s (90 atoms, 12 k-points) on 16 vCPUs (AMD EPYC), summing to 50 s.", "r²SCAN single point with band energies, 3 runs (cell with vacuum): from 15 s (45 atoms, 21 k-points, bands at 34 k-points) to 48 s (90 atoms, 12 k-points, bands at 29 k-points) on 16 vCPUs (AMD EPYC), summing to 92 s.", "r²SCAN single point with band energies, 2 runs: 4 s (5 atoms, 196 k-points, bands at 1 k-point) and 9 s (20 atoms, 49 k-points, bands at 26 k-points, cell with vacuum) on 4 vCPUs (AMD EPYC).", "HSE06 single point with band energies (5 atoms, 196 k-points, bands at 1 k-point): 9 s on 16 vCPUs (AMD EPYC).", "HSE06 single point, 4 runs (cell with vacuum): from 8 s (15 atoms, 25 k-points) to 37 s (60 atoms, 6 k-points) on 16 vCPUs (AMD EPYC), summing to 85 s.", "Together these used 2.4 vCPU-hours.", "These runs were for 4 cuts of its faces together."]}}